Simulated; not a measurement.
{"reaction": "Mo(NtBu)2(Me-amd)2 + NH3 → Mo(NtBu)2(NH2)(Me-amd) + HMe-amd", "what": "Exchange of Me-amd in bis(tert-butylimido)bis(N,N'-dimethylacetamidinato)molybdenum with NH3, in the gas", "ligands": {"NtBu": "tert-butylimido", "Me-amd": "N,N'-dimethylacetamidinato", "NH2": "amido"}, "about": "Each species is calculated as one uncharged molecule in vacuum, in its lowest form found, whatever its form in a real solid, liquid or vapour. Molecules are chosen to fill series, and some have never been made.", "series": ["Exchange of X in Mo(NtBu)2X2 with NH3, in the gas"], "method": {"program": "The DFT code, in Gaussian basis sets, with all electrons and scalar relativity (X2C).", "structures": "Shapes, conformers and spins were searched with the learned potential OrbMol-v2. The lowest few of each spin were then relaxed in PBE0-D3(BJ), which also gave the harmonic vibrations. That used x2c-TZVPPall on C and H, and the energies' basis on other atoms.", "energies": "Single points on those structures, each with a search for lower electronic states, in x2c-TZVPPall (quadruple zeta from K on) with added diffuse functions, and with no counterpoise correction. Open shells are unrestricted, and so is a singlet where that lowers it. Each species has the spin that is lowest in ωB97M-V, which is the main method. ωB97M(2) is a double hybrid.", "thermal_terms": "An ideal gas at 1 bar, of rigid rotors with PBE0-D3(BJ)'s unscaled harmonic vibrations. The entropy of modes under about 100 cm⁻¹ is damped by Grimme's formula. Only one conformer counts, so entropies and free energies of floppy molecules are rough. All the methods share these terms, and the spin–orbit shift.", "charges_and_bond_orders": "Intrinsic charges and spin populations come from the DFT code's own form of intrinsic atomic orbitals, and bond orders are Wiberg–Mayer indices in similar orbitals.", "spin_orbit_coupling": "Its shift is that of self-consistent two-component PBE0, in a triple-zeta basis with spin–orbit core potentials on heavy atoms. A light degenerate radical has its first-order lowering instead, and a free F, Cl or Br atom has its hydride's shift plus that lowering (an atom's from the DFT code's built-in PBE atom)."}, "check_against_measurements": "This reaction counts as unchecked, as the check had too few cases like it. On 30 measured exchange enthalpies (nearly all the mean, per ligand, of replacing all of a centre's halides, methyls or hydrides with HF or water), ωB97M-V is off by a mean of 5 kJ/mol (11%), and passes the marks that were set beforehand.", "check_of_the_search": "Of 139 random reactions that were searched again, with 2.5 times the effort and other random starts, 0 of 263 species and 2 of 32 saddles came out over 4 kJ/mol lower. The largest fall in a barrier was 41 kJ/mol (13%). The reaction enthalpies moved by a mean of 0.1 kJ/mol (0.04%). That leaves out 1 whose repeat hadn't ended.", "products_less_reactants": {"enthalpy_at_298_K_kJ_per_mol": {"ωB97M-V": 44.9, "PBE0-D3(BJ)": 37.0, "r²SCAN-D4": 45.4, "ωB97M(2)": 55.1}, "agreement": "The 4 values agree on its sign. They span 18 kJ/mol, or 40% of ωB97M-V's.", "its_parts_kJ_per_mol": {"ωB97M-V electronic energy": 43.8, "spin–orbit shift": 0.0, "PBE0-D3(BJ) zero-point energy": 5.5, "heating to 298 K": -4.4}, "PBE0-D3(BJ)_entropy_at_298_K_J_per_mol_K": 40, "ωB97M-V_Gibbs_energy_at_1_bar_kJ_per_mol": {"298 K": 33, "500 K": 22, "700 K": 10}, "D3(BJ)_dispersion's_part_of_PBE0's_value_kJ_per_mol": 19.1}, "barrier": {"path": "One step, in the reactant's spin, in which one molecule of the co-reactant binds to the centre, and passes a hydrogen to the leaving ligand's donor atom. No other mechanism was searched, and one may be faster. Any complex of the two reactants isn't calculated here. Where a Lewis acid meets a base such as NH3 or H2O, the barrier from their complex can be higher by 100 kJ/mol or more.", "search": "It's the lowest found in 48 tries with the learned potential OrbMol-v2, refined in ωB97M-V. Only the potential's own saddle, which lies close by, was followed downhill to both sides.", "check_against_measurements": "This kind of step is unchecked, as the check had no such case. A check on 9 measured activation energies (of β-hydride elimination from alkyls of B, Al and Ga, and of the decay of SiH4, Si2H6 and GeH4) missed its marks, as only 5 gave a saddle in PBE0. With ωB97M-V added for such saddles, 9 of the same cases give one, and ωB97M-V is off by a mean of 10 kJ/mol (6.3%), and most on Si2H6, whose saddle lies under its products. Its changes between like molecules are 83% off, and too few are clear for a verdict.", "notes": ["PBE0-D3(BJ) gave no saddle here that could be followed down to both sides, so for this barrier the structures and vibrations of the saddle and the reactants are ωB97M-V's.", "In enthalpy the saddle lies below the separate products, so parting those takes more than this barrier."], "from_the_separate_reactants_to_the_saddle_without_tunnelling": {"enthalpy_at_298_K_kJ_per_mol": {"ωB97M-V": 23.9, "PBE0-D3(BJ)": 14.4, "r²SCAN-D4": 10.6, "ωB97M(2)": 21.9}, "agreement": "The 4 values agree on its sign. They span 13 kJ/mol, or 55% of ωB97M-V's.", "its_parts_kJ_per_mol": {"ωB97M-V electronic energy": 29.3, "spin–orbit shift": 0.0, "ωB97M-V zero-point energy": 2.1, "heating to 298 K": -7.6}, "ωB97M-V_entropy_at_298_K_J_per_mol_K": -187, "ωB97M-V_Gibbs_energy_at_1_bar_kJ_per_mol": {"298 K": 80, "500 K": 116, "700 K": 151}, "D3(BJ)_dispersion's_part_of_PBE0's_value_kJ_per_mol": -16.9}, "saddle_in_ωB97M-V_with_PBE0's_charges_and_orders": {"imaginary_wavenumber_cm⁻¹": 719, "breaking": [{"bond": "N–H", "length_Å": 1.414, "order": 0.35}, {"bond": "Mo–N", "length_Å": 3.292, "order": 0.0}], "forming": [{"bond": "N–H", "length_Å": 1.173, "order": 0.52}, {"bond": "Mo–N", "length_Å": 2.212, "order": 0.43}], "moving_hydrogen's_intrinsic_charge_e": 0.3, "centre's_intrinsic_charge_e": 1.42, "atoms_Å": "Mo 0.000 0.000 0.000; C 0.767 0.069 3.702; C 0.335 1.278 2.864; C 1.487 2.285 2.795; C -0.900 1.936 3.484; N 0.012 0.785 1.553; H 1.644 -0.401 3.255; H -0.033 -0.670 3.745; H 1.013 0.381 4.719; H 1.179 3.192 2.276; H 1.808 2.564 3.801; H 2.332 1.848 2.263; H -1.715 1.218 3.571; H -1.239 2.765 2.861; H -0.670 2.324 4.478; C -3.517 0.476 0.566; C -2.868 -0.908 0.479; C -2.704 -1.502 1.878; C -3.714 -1.834 -0.396; N -1.563 -0.746 -0.127; H -2.907 1.134 1.186; H -3.595 0.914 -0.430; H -4.518 0.405 0.996; H -2.242 -2.488 1.822; H -2.066 -0.857 2.481; H -3.674 -1.601 2.367; H -3.810 -1.416 -1.399; H -4.712 -1.967 0.027; H -3.238 -2.812 -0.479; C 3.683 0.803 -0.146; N 2.448 0.092 0.083; C 2.426 -1.124 0.558; C 3.635 -1.924 0.961; N 1.195 -1.627 0.660; C 0.908 -2.914 1.237; H 4.340 0.304 -0.868; H 3.453 1.787 -0.554; H 4.264 0.965 0.770; H 3.522 -2.295 1.980; H 3.748 -2.791 0.309; H 4.543 -1.331 0.904; H 0.838 -2.877 2.332; H 1.658 -3.666 0.976; H -0.052 -3.266 0.861; C -1.976 0.828 -4.166; N -1.214 0.849 -2.940; C -0.981 1.934 -2.236; C -1.508 3.267 -2.704; N -0.281 1.833 -1.113; C 0.204 3.053 -0.482; H -3.034 1.048 -4.002; H -1.595 1.522 -4.921; H -1.913 -0.176 -4.580; H -1.769 3.903 -1.863; H -2.389 3.131 -3.324; H -0.757 3.785 -3.302; H 0.399 3.849 -1.202; H 1.142 2.835 0.022; H -0.497 3.423 0.274; N 0.551 -0.751 -2.006; H -0.468 -0.008 -2.647; H 0.431 -1.756 -2.050; H 1.499 -0.547 -2.296"}}, "rates": {"method": "Transition-state theory for this one path, with no tunnelling or recrossing, for a free precursor molecule in 100 Pa of the co-reactant. It's capped where the step or its reverse would outrun the collisions of hard spheres 5 Å across. Where the two bind by over about 90 kJ/mol, most of the precursor can be held as their complex, and reacts more slowly than this. It's the forward rate alone, in the high-pressure limit, so a small molecule at a reactor's pressure can be far slower, and a surface far faster. The rates aren't checked against measurements, and an error of 10 kJ/mol changes one 8-fold at 300 °C. The methods share their entropies, whose error can be tenfold too, and isn't in the spread.", "200 °C": {"log10_of_the_rate_per_s": {"ωB97M-V": -2.3, "PBE0-D3(BJ)": -1.2, "r²SCAN-D4": -0.8, "ωB97M(2)": -2.0}, "spread_across_methods_in_powers_of_ten": 1.5, "in_ωB97M-V": {"set_by": "the saddle", "ΔH_kJ_per_mol": 24, "log10_of_the_prefactor_of_exp(−ΔH/RT)_per_s": 0.4}}, "300 °C": {"log10_of_the_rate_per_s": {"ωB97M-V": -1.7, "PBE0-D3(BJ)": -0.8, "r²SCAN-D4": -0.4, "ωB97M(2)": -1.5}, "spread_across_methods_in_powers_of_ten": 1.2, "in_ωB97M-V": {"set_by": "the saddle", "ΔH_kJ_per_mol": 24, "log10_of_the_prefactor_of_exp(−ΔH/RT)_per_s": 0.6}}, "400 °C": {"log10_of_the_rate_per_s": {"ωB97M-V": -1.2, "PBE0-D3(BJ)": -0.5, "r²SCAN-D4": -0.2, "ωB97M(2)": -1.0}, "spread_across_methods_in_powers_of_ten": 1.0, "in_ωB97M-V": {"set_by": "the saddle", "ΔH_kJ_per_mol": 25, "log10_of_the_prefactor_of_exp(−ΔH/RT)_per_s": 0.8}}}, "species": [{"species": "Mo(NtBu)2(Me-amd)2", "name": "bis(tert-butylimido)bis(N,N'-dimethylacetamidinato)molybdenum", "formula": "C16H36MoN6", "spin": "singlet", "starts_relaxed": {"by the learned potential": 48, "by DFT, until clearly higher": 1}, "in_PBE0-D3(BJ)": {"bonds_to_the_centre": [{"ligand": "NtBu", "count": 2, "distances_Å": {"Mo–N": 1.732}, "bond_order": 1.87, "relaxed_force_constant_N_per_m": 663, "ligand's_intrinsic_charge_e": -0.33}, {"ligand": "Me-amd", "count": 1, "binds": "by 2 of its 2 possible donor atoms", "distances_Å": {"Mo–N": [2.089, 2.424]}, "sum_of_those_bonds'_orders": 0.78, "ligand's_intrinsic_charge_e": -0.39}, {"ligand": "Me-amd", "count": 1, "binds": "by 2 of its 2 possible donor atoms", "distances_Å": {"Mo–N": [2.105, 2.259]}, "sum_of_those_bonds'_orders": 0.86, "ligand's_intrinsic_charge_e": -0.33}], "angles_degrees": {"N–Mo–N": [58, 59, 76, 88, 89, 93, 97, 98, 105, 107, 142, 151, 154]}, "centre's_charge_e": {"intrinsic": 1.42, "Bader": 2.39}, "dipole_moment_D": 1.95, "highest_filled_level_eV": -5.4, "orbital_gap_eV": 5.0, "zero_point_energy_kJ_per_mol": 1352.9, "entropy_at_298_K_J_per_mol_K": 832, "strongest_harmonic_infrared_bands_[cm⁻¹,km/mol]": [[1260, 177], [1272, 481], [1671, 468], [2983, 353], [3128, 191]], "atoms_Å": "Mo 0.000 0.000 0.000; C 1.409 0.314 3.662; C 0.937 1.380 2.671; C 2.111 2.279 2.280; C -0.181 2.215 3.297; N 0.446 0.709 1.516; H 2.189 -0.299 3.207; H 0.581 -0.339 3.942; H 1.810 0.781 4.564; H 1.791 3.030 1.556; H 2.518 2.792 3.155; H 2.900 1.682 1.821; H -1.017 1.577 3.588; H -0.550 2.955 2.584; H 0.181 2.740 4.183; C -3.472 0.635 1.143; C -2.814 -0.736 0.980; C -2.423 -1.291 2.349; C -3.772 -1.696 0.276; N -1.635 -0.570 0.180; H -2.790 1.319 1.649; H -3.717 1.053 0.165; H -4.392 0.554 1.728; H -1.956 -2.272 2.243; H -1.707 -0.626 2.831; H -3.303 -1.393 2.988; H -4.038 -1.309 -0.708; H -4.686 -1.833 0.858; H -3.299 -2.671 0.140; C 3.579 0.364 -0.933; N 2.348 -0.254 -0.547; C 2.206 -1.530 -0.369; C 3.270 -2.570 -0.533; N 0.953 -1.859 -0.019; C 0.531 -3.209 0.209; H 3.867 0.130 -1.966; H 3.462 1.447 -0.872; H 4.424 0.095 -0.286; H 3.353 -3.179 0.370; H 3.014 -3.246 -1.352; H 4.237 -2.121 -0.747; H 0.895 -3.607 1.167; H 0.859 -3.894 -0.582; H -0.557 -3.236 0.234; C 0.307 -0.927 -3.327; N 0.036 -0.027 -2.258; C -0.092 1.266 -2.324; C -0.145 2.108 -3.556; N -0.169 1.789 -1.097; C -0.501 3.153 -0.825; H -0.378 -1.778 -3.282; H 0.210 -0.472 -4.317; H 1.325 -1.327 -3.245; H -1.073 2.682 -3.578; H -0.086 1.510 -4.461; H 0.680 2.823 -3.558; H 0.013 3.850 -1.498; H -0.200 3.399 0.192; H -1.579 3.348 -0.901"}}, {"species": "NH3", "name": "ammonia", "formula": "H3N", "smiles": "N", "spin": "singlet"}, {"species": "Mo(NtBu)2(NH2)(Me-amd)", "name": "amidobis(tert-butylimido)(N,N'-dimethylacetamidinato)molybdenum", "formula": "C12H29MoN5", "spin": "singlet", "starts_relaxed": {"by the learned potential": 48, "by DFT, until clearly higher": 3}, "in_PBE0-D3(BJ)": {"bonds_to_the_centre": [{"ligand": "NtBu", "count": 2, "distances_Å": {"Mo–N": 1.735}, "bond_order": 1.83, "relaxed_force_constant_N_per_m": 626, "ligand's_intrinsic_charge_e": -0.39}, {"ligand": "NH2", "count": 1, "distances_Å": {"Mo–N": 1.993}, "bond_order": 0.84, "relaxed_force_constant_N_per_m": 253, "ligand's_intrinsic_charge_e": -0.37}, {"ligand": "Me-amd", "count": 1, "binds": "by 2 of its 2 possible donor atoms", "distances_Å": {"Mo–N": [2.12, 2.256]}, "sum_of_those_bonds'_orders": 0.85, "ligand's_intrinsic_charge_e": -0.34}], "angles_degrees": {"N–Mo–N": [59, 84, 97, 99, 101, 105, 109, 110, 133, 146]}, "centre's_charge_e": {"intrinsic": 1.44, "Bader": 2.36}, "dipole_moment_D": 1.89, "highest_filled_level_eV": -5.8, "orbital_gap_eV": 5.27, "zero_point_energy_kJ_per_mol": 1076.3, "entropy_at_298_K_J_per_mol_K": 705, "strongest_harmonic_infrared_bands_[cm⁻¹,km/mol]": [[417, 148], [1272, 533], [1553, 167], [1665, 244], [3130, 144]], "atoms_Å": "Mo 0.000 0.000 0.000; C 2.993 1.709 1.175; C 1.801 2.433 0.554; C 1.382 3.605 1.440; C 2.158 2.936 -0.844; N 0.695 1.523 0.457; H 3.850 2.381 1.262; H 3.275 0.854 0.560; H 2.735 1.341 2.170; H 2.196 4.327 1.537; H 1.111 3.248 2.435; H 0.516 4.112 1.012; H 2.987 3.646 -0.801; H 2.445 2.099 -1.483; H 1.298 3.432 -1.296; C 3.104 -0.785 -2.258; C 2.185 -1.728 -1.484; C 1.480 -2.683 -2.448; C 2.994 -2.523 -0.459; N 1.208 -0.972 -0.768; H 3.848 -1.352 -2.822; H 3.626 -0.113 -1.576; H 2.527 -0.180 -2.959; H 2.207 -3.285 -2.998; H 0.880 -2.123 -3.167; H 0.815 -3.350 -1.898; H 2.341 -3.193 0.102; H 3.756 -3.123 -0.961; H 3.484 -1.849 0.244; N -0.336 -1.125 1.611; H 0.358 -1.789 1.916; H -0.785 -0.714 2.416; C -3.242 0.557 1.129; N -2.205 0.447 0.155; C -2.300 0.689 -1.123; C -3.490 1.222 -1.849; N -1.148 0.407 -1.734; C -0.841 0.788 -3.080; H -4.245 0.546 0.692; H -3.182 -0.289 1.819; H -3.141 1.474 1.720; H -3.719 0.599 -2.714; H -3.275 2.227 -2.218; H -4.367 1.273 -1.209; H -1.678 0.605 -3.762; H -0.560 1.846 -3.167; H 0.005 0.198 -3.434"}}, {"species": "HMe-amd", "name": "N,N'-dimethylacetamidine", "formula": "C4H10N2", "smiles": "CN=C(C)NC", "spin": "singlet"}], "run_times": ["search over shapes, conformers and spins, with the learned potential OrbMol-v2, 4 runs (4 to 59 atoms): 11 to 1,578 s each on 4 vCPUs (AMD EPYC).", "PBE0-D3(BJ) relaxations and vibrations, in the DFT code, 2 runs (47 to 59 atoms): 1,294 to 1,352 s each on 32 vCPUs (AMD EPYC).", "single points in four functionals, with PBE0's charges and bond orders, in the DFT code, 4 runs (47 to 63 atoms): 334 to 600 s each on 32 vCPUs (AMD EPYC).", "PBE0-D3(BJ) relaxations and vibrations, in the DFT code, 2 runs (4 to 16 atoms): 7 to 44 s each on 4 vCPUs (AMD EPYC).", "single points in four functionals, with PBE0's charges and bond orders, in the DFT code, 3 runs (4 to 16 atoms): 7 to 51 s each on 4 vCPUs (AMD EPYC).", "PBE0 single points without and with spin–orbit coupling, in the DFT code, 3 runs (59 to 63 atoms): 50 to 55 s each on 32 vCPUs (AMD EPYC).", "PBE0 single points without and with spin–orbit coupling, in the DFT code, 3 runs (4 to 16 atoms): 3 to 6 s each on 4 vCPUs (AMD EPYC).", "PBE0 single points without and with spin–orbit coupling, in the DFT code (47 atoms): 63 s on 16 vCPUs (AMD EPYC).", "search for the saddle point, with the learned potential OrbMol-v2 (63 atoms): 5,846 s on 4 vCPUs (AMD EPYC).", "PBE0-D3(BJ) saddle search and vibrations, in the DFT code (63 atoms): 1,217 s on 32 vCPUs (AMD EPYC).", "ωB97M-V saddle search, relaxations and vibrations, in the DFT code (59 atoms): 210 s on one H100."]}